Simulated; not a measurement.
{"formula": "GaN", "space_group": "F-43m", "property": "relaxed structure and ground state", "method": {"name": "B3LYP", "program": "dft", "in_general": "The crystal is relaxed with density functional theory in a plane-wave PAW code, using B3LYP, a hybrid functional that was fitted to molecules, with a fifth of exact exchange, with spin. DFT starts from a learned potential's guess (PET-MAD or PET-OMat) where that lies near the starting structure, and from the starting structure too where the guess goes far. A few collinear magnetic orders are tried wherever a moment survives, and the relaxation keeps the starting symmetry unless such an order lowers it. All this is at 0 K, for perfectly ordered crystals, without zero-point energy, spin–orbit coupling, a Hubbard U or long-range dispersion forces. Here r²SCAN relaxes each crystal first and searches its magnetic orders. B3LYP then relaxes it again on a coarser k-mesh, and its energy is corrected to the usual mesh by the change that r²SCAN shows between the two. In HSE06, where we tested it, that leaves an error of about 2 meV per atom in an insulator, and up to 20 in a metal. Where both functionals give a crystal no moments and a gap of over 0.15 eV, and r²SCAN shows that the coarser mesh displaces its structure, that is corrected in the same way."}, "structure": {"cell": {"a": 4.537}, "sites": [["Ga", "4a", 0, 0, 0], ["N", "4c", 0.25, 0.25, 0.25]], "relaxed_in": "B3LYP", "starting_structure": "a calculated one from the Open Quantum Materials Database", "before_relaxation": {"space_group": "F-43m", "cell": {"a": 4.516}, "sites": [["Ga", "4a", 0, 0, 0], ["N", "4c", 0.25, 0.25, 0.25]]}}, "values": {"volume_Å3_per_atom": 11.68, "density_g_per_cm3": 5.95, "formation_energy_eV_per_atom": -0.489, "band_gap_eV": 3.22, "least_direct_gap_eV": 3.22, "magnetic_order": "none"}, "notes_on_the_results": {"notes": ["Relaxed GaN: space group F-43m, 2 atoms in the primitive cell, 11.68 Å³ per atom, 5.95 g/cm³", "Neighbours: Ga has 4 N at 1.96 Å [GaN₄ tetrahedron]. N has 4 Ga at 1.96 Å. The shortest Ga–Ga distance is 3.21 Å.", "Formation energy: −0.489 eV per atom, from α-Ga (space group Cmce) and N₂ molecules.", "Magnetism: no moments.", "r²SCAN had relaxed the crystal to 11.37 Å³ per atom.", "Band gap (B3LYP): 3.22 eV, direct, at Γ. On this structure r²SCAN's gap is 1.99 eV, and direct."]}, "run_times": {"this_calculation": ["r²SCAN single point, 4 runs (2 atoms): from 1 s to 2 s (both of those: 12×12×12 k-mesh) on 4 vCPUs, summing to 6 s.", "r²SCAN relaxation (2 atoms, 7×7×7 k-mesh, 2 steps): 1 s on 4 vCPUs (Intel Xeon).", "B3LYP relaxation (2 atoms, 6×6×6 k-mesh, 4 steps): 25 s on 16 vCPUs (AMD EPYC).", "r²SCAN single point with band energies, 2 runs (2 atoms, 7×7×7 k-mesh): 2 s (bands at 2 k-points) and 3 s (bands at 96 k-points) on 4 vCPUs (AMD EPYC).", "B3LYP single point (2 atoms, 7×7×7 k-mesh): 4 s on 16 vCPUs (AMD EPYC).", "Together these used 8.5 vCPU-minutes."]}}